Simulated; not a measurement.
{"material": "Si₀.₇₈₁₂₅Ge₀.₂₁₈₇₅/Si₀.₃₁₂₅Ge₀.₆₈₇₅ on Si₀.₃₁₂₅Ge₀.₆₈₇₅(001)", "family": "junctions of silicon, germanium and tin", "design": {"substrate": "Si0.3125Ge0.6875", "face": "001", "first": "Si0.78125Ge0.21875", "second": "Si0.3125Ge0.6875"}, "junction": "Si₀.₇₈₁₂₅Ge₀.₂₁₈₇₅/Si₀.₃₁₂₅Ge₀.₆₈₇₅ on Si₀.₃₁₂₅Ge₀.₆₈₇₅(001)", "substrate": "Si0.3125Ge0.6875", "face": "001", "method": "VASP. Each layer is strained to the substrate's lattice and relaxed in r²SCAN+rVV10. Its band edges are HSE06's, plus the shift that spin–orbit coupling gives the valence edge in r²SCAN. A superlattice of the two, relaxed in r²SCAN, lines them up. An alloy's conduction edge is the centre of its lowest unfolded valley. Its valence edge comes from the centre of its cell's three top levels, split again by the standard three-band formula, with its parents' calculated splitting under this strain and the cell's own strength of spin–orbit coupling.", "check_against_measurements": {"summary": "Against 19 measured junctions on (001), the barrier for holes missed by 0.10 eV on average, which passed narrowly. Most were measured by only one laboratory each, 17 have pure silicon as one side, and only three differ in tin, by up to 10%. The four barriers for electrons all join silicon to alloys with at most 35% germanium, so those in germanium-rich or tin alloys are unchecked, as are junctions of germanium with its tin alloys, the (110) face and the gaps.", "properties": {"barrier for holes": {"bar": "met", "least_change_taken_as_resolved": "0.2 eV"}, "barrier for electrons": {"bar": "missed, with only four measured junctions against the six needed, though those were 0.05 eV off on average", "least_change_taken_as_resolved": "0.2 eV"}}}, "limits": "The atoms are at rest and the interfaces abrupt. Each layer is taken as coherent and uniform, whether or not it could be grown so. This method's gaps are mostly too small, by up to about 0.3 eV in cubic III–V compounds, 0.5 in cubic II–VI ones and 0.9 in ZnO, so it can close a narrow gap that is really open. Against the centre of the top levels in cells of 256 atoms, in r²SCAN without spin–orbit coupling, an alloy's valence edge was mostly within 0.04 eV, but up to 0.12 too low in alloys of very unlike anions, whose highest, partly localised level lay up to 0.18 above it. The small cell also mixes the valleys, so the conduction edge can lie 0.3 eV above the cell's lowest level, and is then uncertain by about 0.1.", "definition": "A barrier is the step in energy that a carrier meets in passing from the first layer into the second, as the mean of the superlattice's two interfaces. For electrons it is the second layer's conduction edge less the first's, and for holes the first layer's valence edge less the second's.", "barriers_eV": {"HSE06": {"electrons": 0.445, "holes": -0.195}, "HSE06 with spin–orbit coupling": {"electrons": 0.445, "holes": -0.259}}, "alignment_as_calculated": "of type II, with electrons in the first layer and holes in the second, whose edges lie 0.49 eV apart", "first_layer": {"material": "Si0.78125Ge0.21875", "cell": "one special quasirandom structure of 32 atoms", "unstrained_a_by_Vegards_law_A": 5.48, "mean_strain_in_plane_percent": 1.86, "strain_along_growth_axis_percent": -1.61, "mean_tensile_stress_in_plane_GPa": 3.3, "mean_bond_lengths_A": {"Ge–Ge": 2.451, "Si–Ge": 2.408, "Si–Si": 2.375}, "band_gap_eV": {"HSE06": 0.754, "HSE06 with spin–orbit coupling": 0.746}, "HSE06_valleys_above_conduction_edge_eV": {"Δ": [0.32, 0.33, 0.0], "X": [0.42, 0.42, 0.14], "L": [0.85, 0.85, 0.85, 0.86], "Γ": [2.19]}, "splitting_of_top_two_valence_bands_from_its_parents_under_this_strain_eV": 0.211, "small_cells_own_highest_level_above_the_valence_edge_eV": 0.004, "structure_before_relaxing": {"cell_A": [[7.894, 0.0, 0.0], [0.0, 7.894, 0.0], [0.0, 0.0, 10.772]], "symbols": ["Si", "Si", "Si", "Si", "Si", "Si", "Si", "Si", "Si", "Si", "Ge", "Si", "Si", "Si", "Ge", "Si", "Si", "Si", "Si", "Si", "Si", "Si", "Si", "Ge", "Ge", "Si", "Si", "Si", "Ge", "Ge", "Ge", "Si"], "positions_A": [[0.0, 0.0, 0.673], [1.974, 0.0, 2.02], [1.974, 1.974, 3.366], [0.0, 1.974, 4.713], [0.0, 0.0, 6.059], [1.974, 0.0, 7.406], [1.974, 1.974, 8.752], [0.0, 1.974, 10.098], [0.0, 3.947, 0.673], [1.974, 3.947, 2.02], [1.974, 5.921, 3.366], [0.0, 5.921, 4.713], [0.0, 3.947, 6.059], [1.974, 3.947, 7.406], [1.974, 5.921, 8.752], [0.0, 5.921, 10.098], [3.947, 0.0, 0.673], [5.921, 0.0, 2.02], [5.921, 1.974, 3.366], [3.947, 1.974, 4.713], [3.947, 0.0, 6.059], [5.921, 0.0, 7.406], [5.921, 1.974, 8.752], [3.947, 1.974, 10.098], [3.947, 3.947, 0.673], [5.921, 3.947, 2.02], [5.921, 5.921, 3.366], [3.947, 5.921, 4.713], [3.947, 3.947, 6.059], [5.921, 3.947, 7.406], [5.921, 5.921, 8.752], [3.947, 5.921, 10.098]]}, "structure_after_relaxing": {"cell_A": [[7.894, 0.0, 0.0], [0.0, 7.894, 0.0], [0.0, 0.0, 10.783]], "symbols": ["Si", "Si", "Si", "Si", "Si", "Si", "Si", "Si", "Si", "Si", "Ge", "Si", "Si", "Si", "Ge", "Si", "Si", "Si", "Si", "Si", "Si", "Si", "Si", "Ge", "Ge", "Si", "Si", "Si", "Ge", "Ge", "Ge", "Si"], "positions_A": [[0.001, 0.008, 0.685], [1.966, 0.024, 2.007], [1.968, 1.963, 3.362], [0.004, 1.966, 4.706], [-0.003, 0.007, 6.055], [1.965, 0.022, 7.382], [1.941, 1.966, 8.739], [-0.001, 1.964, 10.114], [-0.003, 3.937, 0.681], [1.947, 3.923, 2.032], [1.963, 5.932, 3.371], [-0.021, 5.928, 4.738], [0.021, 3.941, 6.036], [1.945, 3.927, 7.408], [1.965, 5.929, 8.762], [0.004, 5.928, 10.16], [3.946, -0.014, 0.703], [5.928, -0.0, 2.028], [5.928, 1.967, 3.369], [3.945, 1.946, 4.681], [3.95, 0.011, 6.059], [5.929, 0.026, 7.389], [5.952, 1.941, 8.761], [3.947, 1.944, 10.086], [3.951, 3.962, 0.699], [5.948, 3.946, 2.053], [5.931, 5.927, 3.378], [3.968, 5.948, 4.714], [3.925, 3.936, 6.04], [5.95, 3.921, 7.415], [5.928, 5.955, 8.785], [3.942, 5.949, 10.135]]}}, "second_layer": {"material": "Si0.3125Ge0.6875", "cell": "one special quasirandom structure of 32 atoms", "unstrained_a_by_Vegards_law_A": 5.582, "mean_strain_in_plane_percent": 0.0, "strain_along_growth_axis_percent": -0.23, "mean_tensile_stress_in_plane_GPa": 0.2, "mean_bond_lengths_A": {"Ge–Ge": 2.44, "Si–Ge": 2.4, "Si–Si": 2.364}, "band_gap_eV": {"HSE06": 1.004, "HSE06 with spin–orbit coupling": 0.931}, "HSE06_valleys_above_conduction_edge_eV": {"Δ": [0.05, 0.05, 0.0], "X": [0.15, 0.15, 0.09], "L": [0.2, 0.2, 0.21, 0.21], "Γ": [0.9]}, "splitting_of_top_two_valence_bands_from_its_parents_under_this_strain_eV": 0.0, "small_cells_own_highest_level_above_the_valence_edge_eV": 0.001, "structure_before_relaxing": {"cell_A": [[7.894, 0.0, 0.0], [0.0, 7.894, 0.0], [0.0, 0.0, 11.164]], "symbols": ["Si", "Si", "Ge", "Ge", "Si", "Ge", "Si", "Si", "Si", "Ge", "Ge", "Ge", "Ge", "Ge", "Si", "Ge", "Ge", "Ge", "Ge", "Si", "Ge", "Ge", "Ge", "Ge", "Ge", "Ge", "Ge", "Ge", "Ge", "Ge", "Si", "Si"], "positions_A": [[0.0, 0.0, 0.698], [1.974, 0.0, 2.093], [1.974, 1.974, 3.489], [0.0, 1.974, 4.884], [0.0, 0.0, 6.28], [1.974, 0.0, 7.675], [1.974, 1.974, 9.071], [0.0, 1.974, 10.466], [0.0, 3.947, 0.698], [1.974, 3.947, 2.093], [1.974, 5.921, 3.489], [0.0, 5.921, 4.884], [0.0, 3.947, 6.28], [1.974, 3.947, 7.675], [1.974, 5.921, 9.071], [0.0, 5.921, 10.466], [3.947, 0.0, 0.698], [5.921, 0.0, 2.093], [5.921, 1.974, 3.489], [3.947, 1.974, 4.884], [3.947, 0.0, 6.28], [5.921, 0.0, 7.675], [5.921, 1.974, 9.071], [3.947, 1.974, 10.466], [3.947, 3.947, 0.698], [5.921, 3.947, 2.093], [5.921, 5.921, 3.489], [3.947, 5.921, 4.884], [3.947, 3.947, 6.28], [5.921, 3.947, 7.675], [5.921, 5.921, 9.071], [3.947, 5.921, 10.466]]}, "structure_after_relaxing": {"cell_A": [[7.894, 0.0, 0.0], [0.0, 7.894, 0.0], [0.0, 0.0, 11.138]], "symbols": ["Si", "Si", "Ge", "Ge", "Si", "Ge", "Si", "Si", "Si", "Ge", "Ge", "Ge", "Ge", "Ge", "Si", "Ge", "Ge", "Ge", "Ge", "Si", "Ge", "Ge", "Ge", "Ge", "Ge", "Ge", "Ge", "Ge", "Ge", "Ge", "Si", "Si"], "positions_A": [[0.03, 0.025, 0.684], [1.952, 0.001, 2.054], [1.992, 1.943, 3.469], [0.004, 1.944, 4.902], [0.004, -0.006, 6.291], [1.946, 0.003, 7.692], [1.938, 1.969, 9.077], [0.03, 1.97, 10.469], [0.006, 3.922, 0.663], [1.947, 3.946, 2.06], [1.957, 5.951, 3.444], [0.009, 5.952, 4.897], [0.008, 3.956, 6.286], [1.974, 3.944, 7.716], [1.991, 5.925, 9.071], [0.005, 5.924, 10.449], [3.917, -0.03, 0.678], [5.945, 0.006, 2.049], [5.901, 1.969, 3.493], [3.941, 1.969, 4.868], [3.942, 0.026, 6.267], [5.946, -0.024, 7.669], [5.958, 1.965, 9.082], [3.918, 1.965, 10.42], [3.944, 3.977, 0.656], [5.949, 3.941, 2.054], [5.938, 5.925, 3.467], [3.938, 5.925, 4.859], [3.937, 3.92, 6.26], [5.918, 3.971, 7.691], [5.904, 5.929, 9.076], [3.943, 5.93, 10.399]]}}, "superlattice_before_relaxing": {"cell_A": [[7.894, 0.0, 0.0], [0.0, 7.894, 0.0], [0.0, 0.0, 32.882]], "symbols": ["Si", "Si", "Si", "Si", "Si", "Si", "Si", "Si", "Si", "Si", "Ge", "Si", "Si", "Si", "Ge", "Si", "Si", "Si", "Si", "Si", "Si", "Si", "Si", "Ge", "Ge", "Si", "Si", "Si", "Ge", "Ge", "Ge", "Si", "Si", "Si", "Si", "Si", "Si", "Si", "Ge", "Si", "Si", "Si", "Si", "Si", "Ge", "Si", "Si", "Si", "Si", "Si", "Ge", "Ge", "Si", "Ge", "Si", "Si", "Si", "Ge", "Ge", "Ge", "Ge", "Ge", "Si", "Ge", "Ge", "Ge", "Ge", "Si", "Ge", "Ge", "Ge", "Ge", "Ge", "Ge", "Ge", "Ge", "Ge", "Ge", "Si", "Si", "Si", "Si", "Ge", "Ge", "Si", "Ge", "Ge", "Ge", "Ge", "Ge", "Ge", "Si", "Ge", "Ge", "Ge", "Ge"], "positions_A": [[0.001, 0.008, 0.685], [1.966, 0.024, 2.007], [1.968, 1.963, 3.362], [0.004, 1.966, 4.706], [7.891, 0.007, 6.055], [1.965, 0.022, 7.382], [1.941, 1.966, 8.739], [7.894, 1.964, 10.114], [7.891, 3.937, 0.681], [1.947, 3.923, 2.032], [1.963, 5.932, 3.371], [7.874, 5.928, 4.738], [0.021, 3.941, 6.036], [1.945, 3.927, 7.408], [1.965, 5.929, 8.762], [0.004, 5.928, 10.16], [3.946, 7.88, 0.703], [5.928, 7.894, 2.028], [5.928, 1.967, 3.369], [3.945, 1.946, 4.681], [3.95, 0.011, 6.059], [5.929, 0.026, 7.389], [5.952, 1.941, 8.761], [3.947, 1.944, 10.086], [3.951, 3.962, 0.699], [5.948, 3.946, 2.053], [5.931, 5.927, 3.378], [3.968, 5.948, 4.714], [3.925, 3.936, 6.04], [5.95, 3.921, 7.415], [5.928, 5.955, 8.785], [3.942, 5.949, 10.135], [0.001, 0.008, 11.468], [1.966, 0.024, 12.79], [1.968, 1.963, 14.145], [0.004, 1.966, 15.489], [7.891, 3.937, 11.464], [1.947, 3.923, 12.815], [1.963, 5.932, 14.154], [7.874, 5.928, 15.522], [3.946, 7.88, 11.486], [5.928, 7.894, 12.811], [5.928, 1.967, 14.152], [3.945, 1.946, 15.464], [3.951, 3.962, 11.482], [5.948, 3.946, 12.836], [5.931, 5.927, 14.161], [3.968, 5.948, 15.497], [0.03, 0.025, 16.859], [1.952, 0.001, 18.229], [1.992, 1.943, 19.643], [0.004, 1.944, 21.077], [0.004, 7.888, 22.466], [1.946, 0.003, 23.867], [1.938, 1.969, 25.251], [0.03, 1.97, 26.643], [0.006, 3.922, 16.838], [1.947, 3.946, 18.235], [1.957, 5.951, 19.618], [0.009, 5.952, 21.071], [0.008, 3.956, 22.461], [1.974, 3.944, 23.89], [1.991, 5.925, 25.246], [0.005, 5.924, 26.623], [3.917, 7.864, 16.853], [5.945, 0.006, 18.224], [5.901, 1.969, 19.668], [3.941, 1.969, 21.042], [3.942, 0.026, 22.442], [5.946, 7.87, 23.844], [5.958, 1.965, 25.257], [3.918, 1.965, 26.594], [3.944, 3.977, 16.83], [5.949, 3.941, 18.229], [5.938, 5.925, 19.642], [3.938, 5.925, 21.033], [3.937, 3.92, 22.435], [5.918, 3.971, 23.866], [5.904, 5.929, 25.251], [3.943, 5.93, 26.574], [0.03, 0.025, 27.997], [1.952, 0.001, 29.367], [1.992, 1.943, 30.782], [0.004, 1.944, 32.215], [0.006, 3.922, 27.976], [1.947, 3.946, 29.373], [1.957, 5.951, 30.757], [0.009, 5.952, 32.209], [3.917, 7.864, 27.991], [5.945, 0.006, 29.362], [5.901, 1.969, 30.806], [3.941, 1.969, 32.18], [3.944, 3.977, 27.969], [5.949, 3.941, 29.367], [5.938, 5.925, 30.78], [3.938, 5.925, 32.171]]}, "superlattice_after_relaxing": {"cell_A": [[7.894, 0.0, 0.0], [0.0, 7.894, 0.0], [0.0, 0.0, 32.882]], "symbols": ["Si", "Si", "Si", "Si", "Si", "Si", "Si", "Si", "Si", "Si", "Ge", "Si", "Si", "Si", "Ge", "Si", "Si", "Si", "Si", "Si", "Si", "Si", "Si", "Ge", "Ge", "Si", "Si", "Si", "Ge", "Ge", "Ge", "Si", "Si", "Si", "Si", "Si", "Si", "Si", "Ge", "Si", "Si", "Si", "Si", "Si", "Ge", "Si", "Si", "Si", "Si", "Si", "Ge", "Ge", "Si", "Ge", "Si", "Si", "Si", "Ge", "Ge", "Ge", "Ge", "Ge", "Si", "Ge", "Ge", "Ge", "Ge", "Si", "Ge", "Ge", "Ge", "Ge", "Ge", "Ge", "Ge", "Ge", "Ge", "Ge", "Si", "Si", "Si", "Si", "Ge", "Ge", "Si", "Ge", "Ge", "Ge", "Ge", "Ge", "Ge", "Si", "Ge", "Ge", "Ge", "Ge"], "positions_A": [[-0.007, 0.008, 0.71], [1.976, 0.031, 1.998], [1.97, 1.961, 3.367], [0.004, 1.967, 4.706], [7.891, 0.005, 6.05], [1.964, 0.021, 7.38], [1.94, 1.966, 8.735], [7.894, 1.962, 10.108], [7.895, 3.939, 0.718], [1.958, 3.92, 2.039], [1.975, 5.937, 3.364], [7.874, 5.93, 4.724], [0.022, 3.944, 6.03], [1.943, 3.928, 7.407], [1.965, 5.93, 8.762], [0.004, 5.93, 10.159], [3.955, 7.923, 0.68], [5.919, 7.9, 2.034], [5.925, 1.969, 3.376], [3.944, 1.945, 4.686], [3.95, 0.012, 6.062], [5.93, 0.025, 7.386], [5.953, 1.94, 8.758], [3.946, 1.944, 10.085], [3.946, 3.917, 0.677], [5.937, 3.943, 2.053], [5.919, 5.927, 3.374], [3.968, 5.95, 4.72], [3.923, 3.936, 6.042], [5.951, 3.923, 7.413], [5.928, 5.957, 8.785], [3.942, 5.95, 10.136], [0.003, 0.01, 11.467], [1.964, 0.024, 12.797], [1.962, 1.973, 14.144], [0.002, 1.965, 15.498], [7.889, 3.935, 11.451], [1.937, 3.921, 12.802], [1.952, 5.92, 14.149], [7.872, 5.929, 15.539], [3.944, 7.881, 11.489], [5.93, 7.894, 12.807], [5.933, 1.965, 14.148], [3.946, 1.973, 15.445], [3.953, 3.963, 11.486], [5.959, 3.946, 12.834], [5.941, 5.929, 14.155], [3.969, 5.921, 15.466], [0.02, 0.013, 16.858], [1.956, 0.009, 18.212], [1.989, 1.942, 19.64], [0.007, 1.942, 21.083], [0.007, 7.883, 22.465], [1.945, 0.002, 23.871], [1.937, 1.968, 25.255], [0.032, 1.971, 26.649], [-0.005, 3.934, 16.829], [1.947, 3.937, 18.219], [1.965, 5.952, 19.598], [0.014, 5.953, 21.057], [0.011, 3.959, 22.459], [1.974, 3.944, 23.894], [1.992, 5.925, 25.249], [0.007, 5.922, 26.626], [3.925, 7.9, 16.828], [5.939, 0.013, 18.227], [5.904, 1.968, 19.677], [3.938, 1.969, 21.041], [3.939, 0.027, 22.442], [5.947, 7.868, 23.843], [5.959, 1.964, 25.26], [3.917, 1.96, 26.6], [3.954, 3.941, 16.82], [5.949, 3.934, 18.235], [5.931, 5.926, 19.638], [3.935, 5.925, 21.033], [3.935, 3.92, 22.435], [5.919, 3.971, 23.866], [5.904, 5.929, 25.254], [3.943, 5.932, 26.576], [0.032, 0.024, 27.998], [1.944, -0.003, 29.38], [1.992, 1.942, 30.789], [-0.003, 1.973, 32.215], [0.008, 3.922, 27.985], [1.952, 3.948, 29.382], [1.952, 5.95, 30.778], [0.002, 5.921, 32.24], [3.915, 7.859, 28.004], [5.952, 0.002, 29.366], [5.9, 1.97, 30.799], [3.949, 1.944, 32.183], [3.942, 3.979, 27.967], [5.944, 3.943, 29.367], [5.942, 5.922, 30.788], [3.945, 5.951, 32.182]]}, "run_times": ["r²SCAN+rVV10 relaxation of a strained layer in VASP, 2 runs (32 atoms): 846 to 2,370 s each on 16 vCPUs (AMD EPYC, Intel Xeon).", "r²SCAN and HSE06 levels of a strained layer in VASP, 2 runs (32 atoms): 991 to 2,718 s each on 16 vCPUs (AMD EPYC).", "r²SCAN levels of a strained layer, without and with spin–orbit coupling, in VASP, 2 runs (32 atoms): 273 to 808 s each on 16 vCPUs (AMD EPYC).", "r²SCAN relaxation of the superlattice in VASP (96 atoms): 805 s on 60 vCPUs (AMD EPYC)."]}